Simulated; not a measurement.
{"title": "N in place of As, by its depth in GaAs(001)-β2(2×4)", "sort": "surface segregation", "process": "epitaxy on GaAs from the vapour, or its doping, pretreatment or contamination", "equation": "N (deep) + As (shallow) → N (shallow) + As (deep)", "surface": "GaAs(001)-β2(2×4): two As dimers on top and one in a trench. It is clean.", "series": [{"series": "surface segregation, as the dopant changes (its sublattice: anion sites; crystal: GaAs; face: (001)-β2(2×4); cover: none)", "what_changes": "the dopant", "here": "N"}, {"series": "surface segregation, as the face changes (dopant: N; its sublattice: anion sites; crystal: GaAs; cover: none)", "what_changes": "the face", "here": "(001)-β2(2×4)"}], "method": {"slab": "The slab has 11 atomic layers, and was built at the bulk's r²SCAN+rVV10 lattice constants. Its lowest two layers are held, as is the underside's ending of H on three dangling bonds in four. The top's reconstruction and cover were chosen, and weren't tested against others. The dopant was relaxed from the lattice's sites. No other form, such as an interstitial, was searched for. For this record DFT relaxed all but the 56 held atoms of the slab's 188 (Ga₇₆As₈₇NH₂₄), in a periodic cell of 15.97 by 15.97 Å at 90° (2.55 nm²) that is 27.5 Å high.", "dft": "Plane-wave PAW DFT in our DFT code, with a cutoff of 510 eV (around which the plane waves fade out), the single k-point (0.25, 0.25), Gaussian smearing of 0.02 eV and a dipole correction. Structures were converged on r²SCAN+rVV10's own forces, to 0.03 eV/Å unless a doubt says otherwise, by our optimiser, in which a learned potential only chooses the next point. Each energy is then a single point with a search for lower electronic states, magnetic ones included. The values in HSE06-D3(BJ), rev-vdW-DF2, RPBE and ωB97M-V are such single points on r²SCAN+rVV10's structures, and not those methods' own minima or saddles. RPBE has no dispersion term, so can put a state that dispersion binds, as it does a large adsorbed molecule, far too high.", "search": "Each slab was relaxed by DFT from the built lattice, with no search for rebuilt forms, so a lower form may exist."}, "known_errors": ["This sort of step missed our check against measurements. Against 6 measured segregation enthalpies on Si(001) and Ge(001), r²SCAN+rVV10 was off by 0.29 eV on average (53% of their mean size), and too low in 4. On the same structures the error was 0.30 eV (53%) in HSE06-D3(BJ), 0.26 eV (47%) in rev-vdW-DF2, 0.28 eV (51%) in RPBE. Of 9 differences over 0.3 eV between those cases, r²SCAN+rVV10 had the right sign in 8, and was off by 0.39 eV (72%) on average. The references are all one laboratory's, from growth that may not have reached equilibrium, and no compound was checked.", "On our structures, mostly of non-metals, VASP's single points repeated 133 of r²SCAN+rVV10's barriers to 0.008 eV on average (1% of their mean size), and 159 reaction energies to 0.012 eV (1%). A finer k-mesh moved such values by under 0.01 eV on average (under 1%), and by 0.17 eV at most.", "Segregation energies can depend more on the k-mesh than that average, where the dopant gives a carrier. A dopant can also give its carrier to the surface's own states, and its energy then needn't have levelled off by the deep reference's layer.", "Energies are electronic ones, extrapolated to no smearing, with no zero-point, thermal or entropy terms and no spin–orbit coupling. They hold for this slab and coverage, and the slab's size wasn't varied for this case."], "values": [{"quantity": "segregation energy to the top atomic layer", "definition": "The neutral slab's energy with the N atom there, less that with it in the seventh atomic layer, so it's negative where the shallower site is favoured. There is one N atom to 255 Å² of the face, so neither state is the dilute bulk's. Where a layer has several such sites, the lowest counts.", "eV": {"r²SCAN+rVV10": 0.11, "HSE06-D3(BJ)": -0.02, "rev-vdW-DF2": 0.24, "RPBE": 0.26, "ωB97M-V": 0.08}, "agreement": "The slab's 4 methods with dispersion lie on both sides of zero, and span 0.26 eV, or 236% of r²SCAN+rVV10's value. RPBE, without dispersion, has the same sign as r²SCAN+rVV10."}, {"quantity": "segregation energy to the third atomic layer (a fourfold site)", "definition": "As for the value before, at this site.", "eV": {"r²SCAN+rVV10": -0.54, "HSE06-D3(BJ)": -0.57, "rev-vdW-DF2": -0.42, "RPBE": -0.4, "ωB97M-V": -0.6}, "agreement": "The slab's 4 methods with dispersion agree on the sign, and span 0.18 eV, or 33% of r²SCAN+rVV10's value. RPBE, without dispersion, has the same sign as r²SCAN+rVV10."}, {"quantity": "segregation energy to the third atomic layer (a threefold site next to one anion)", "definition": "As for the value before, at this site.", "eV": {"r²SCAN+rVV10": 0.28, "HSE06-D3(BJ)": 0.24, "rev-vdW-DF2": 0.33, "RPBE": 0.24, "ωB97M-V": 0.33}, "agreement": "The slab's 4 methods with dispersion agree on the sign, and span 0.09 eV, or 32% of r²SCAN+rVV10's value. RPBE, without dispersion, has the same sign as r²SCAN+rVV10."}, {"quantity": "segregation energy to the fifth atomic layer", "definition": "As for the value before, at this site.", "eV": {"r²SCAN+rVV10": -0.27, "HSE06-D3(BJ)": -0.29, "rev-vdW-DF2": -0.23, "RPBE": -0.27, "ωB97M-V": -0.32}, "agreement": "The slab's 4 methods with dispersion agree on the sign, and span 0.09 eV, or 33% of r²SCAN+rVV10's value. RPBE, without dispersion, has the same sign as r²SCAN+rVV10."}], "states": {"about": "All of these are r²SCAN+rVV10's, unless a key names another method. An atom's number is its place in the cell, and a bonded neighbour is any atom within about 1.3 times the sum of the covalent radii, which at a saddle can be a mere contact. Bader's charges are left out where their basins were doubtful, and on a slab with covalent bonds between like atoms, where their signs can mislead. Löwdin's are on another scale, and are too positive by the electrons that their orbitals miss, as their mean shows. A slab's gap and edges are those of the whole thin slab at its k-points, surface states and underside included, so they aren't the material's own. Those points omit Γ, so they can overstate even the slab's gap, and serve only to compare states. The dipole is the whole cell's, and is positive where its positive end is on top.", "each": [{"state": "N in the top atomic layer", "formula": "Ga₇₆As₈₇NH₂₄", "forms_relaxed_by_dft": 2, "bonded_neighbours_Å": {"N6": "Ga17 1.86, Ga16 1.96, As4 1.90"}, "loewdin_charges_e": {"N6": -0.76, "mean of all atoms": 0.03}, "gap_eV": {"r²SCAN+rVV10": 1.54, "HSE06-D3(BJ)": 1.97}, "band_edges_from_the_vacuum_eV": {"r²SCAN+rVV10": {"highest_filled": -5.32, "lowest_empty": -3.78}, "HSE06-D3(BJ)": {"highest_filled": -5.53, "lowest_empty": -3.56}}, "dipole_e_Å": -0.76, "positions_Å": "As4 7.95 7.39 21.07; N6 7.93 9.16 20.40; Ga16 6.18 9.69 19.69; Ga17 9.32 9.78 19.34"}, {"state": "N in the third atomic layer (a fourfold site)", "formula": "Ga₇₆As₈₇NH₂₄", "forms_relaxed_by_dft": 4, "bonded_neighbours_Å": {"N30": "Ga46 2.00, Ga47 2.00, Ga16 2.04, Ga13 2.04"}, "loewdin_charges_e": {"N30": -0.74, "mean of all atoms": 0.03}, "gap_eV": {"r²SCAN+rVV10": 1.59, "HSE06-D3(BJ)": 2.01}, "band_edges_from_the_vacuum_eV": {"r²SCAN+rVV10": {"highest_filled": -5.37, "lowest_empty": -3.78}, "HSE06-D3(BJ)": {"highest_filled": -5.58, "lowest_empty": -3.56}}, "dipole_e_Å": -0.82, "positions_Å": "Ga13 6.07 6.43 19.35; Ga16 6.07 9.53 19.37; N30 6.07 7.99 18.03; Ga46 4.40 7.99 16.92; Ga47 7.73 7.99 16.91"}, {"state": "N in the third atomic layer (a threefold site next to one anion)", "formula": "Ga₇₆As₈₇NH₂₄", "forms_relaxed_by_dft": 2, "bonded_neighbours_Å": {"N32": "As36 1.90, Ga45 1.92, Ga48 1.92"}, "loewdin_charges_e": {"N32": -0.77, "mean of all atoms": 0.03}, "gap_eV": {"r²SCAN+rVV10": 1.58, "HSE06-D3(BJ)": 2.0}, "band_edges_from_the_vacuum_eV": {"r²SCAN+rVV10": {"highest_filled": -5.34, "lowest_empty": -3.76}, "HSE06-D3(BJ)": {"highest_filled": -5.55, "lowest_empty": -3.55}}, "dipole_e_Å": -0.79, "positions_Å": "N32 14.06 8.75 17.60; As36 14.05 10.50 18.34; Ga45 15.67 8.16 16.75; Ga48 12.44 8.16 16.76"}, {"state": "N in the fifth atomic layer", "formula": "Ga₇₆As₈₇NH₂₄", "forms_relaxed_by_dft": 4, "bonded_neighbours_Å": {"N64": "Ga79 2.01, Ga48 2.03, Ga52 2.05, Ga80 2.06"}, "loewdin_charges_e": {"N64": -0.73, "mean of all atoms": 0.03}, "gap_eV": {"r²SCAN+rVV10": 1.43, "HSE06-D3(BJ)": 1.88}, "band_edges_from_the_vacuum_eV": {"r²SCAN+rVV10": {"highest_filled": -5.38, "lowest_empty": -3.95}, "HSE06-D3(BJ)": {"highest_filled": -5.59, "lowest_empty": -3.71}}, "dipole_e_Å": -0.85, "positions_Å": "Ga48 12.24 8.39 16.51; Ga52 12.21 11.59 16.59; N64 12.05 10.01 15.30; Ga79 10.38 10.01 14.19; Ga80 13.77 10.03 14.17"}, {"state": "N in the seventh atomic layer", "formula": "Ga₇₆As₈₇NH₂₄", "forms_relaxed_by_dft": 6, "bonded_neighbours_Å": {"N91": "Ga71 2.04, Ga107 2.05, Ga108 2.06, Ga75 2.06"}, "loewdin_charges_e": {"N91": -0.72, "mean of all atoms": 0.03}, "gap_eV": {"r²SCAN+rVV10": 1.47, "HSE06-D3(BJ)": 1.92}, "band_edges_from_the_vacuum_eV": {"r²SCAN+rVV10": {"highest_filled": -5.37, "lowest_empty": -3.91}, "HSE06-D3(BJ)": {"highest_filled": -5.58, "lowest_empty": -3.66}}, "dipole_e_Å": -0.84, "positions_Å": "Ga71 10.05 2.33 13.72; Ga75 10.11 5.66 13.81; N91 10.09 4.01 12.57; Ga107 8.40 4.01 11.40; Ga108 11.75 4.00 11.35"}]}, "run_times": ["r²SCAN+rVV10 relaxation in our DFT code, with the learned potential PET-MAD choosing the steps, 18 runs (188 atoms): 383 to 1,567 s each on 16 vCPUs (AMD EPYC, Intel Xeon).", "r²SCAN+rVV10 single point in our DFT code, with a search for lower electronic states, 18 runs (188 atoms): 423 to 1,652 s each on 16 vCPUs (AMD EPYC, AMD EPYC 9755, Intel Xeon, Intel Xeon 6975P-C).", "rev-vdW-DF2 single point in our DFT code, with a search for lower electronic states, 5 runs (188 atoms): 375 to 687 s each on 16 vCPUs (AMD EPYC, AMD EPYC 9755, Intel Xeon, Intel Xeon 6975P-C).", "RPBE single point in our DFT code, with a search for lower electronic states, 5 runs (188 atoms): 310 to 743 s each on 16 vCPUs (AMD EPYC, AMD EPYC 9755, Intel Xeon).", "HSE06-D3(BJ) single point in our DFT code, with a search for lower electronic states, 5 runs (188 atoms): 58 to 77 s each on one H100.", "a run of our DFT code that needed more memory (188 atoms): 4,473 s on 32 vCPUs (Intel Xeon).", "ωB97M-V single point in our DFT code, with a search for lower electronic states, 5 runs (188 atoms): 176 to 194 s each on one H100."]}